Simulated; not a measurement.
{"formula": "Ti2FeB2", "space_group": "Cmmm", "property": "plasma frequency and Fermi velocity", "method": {"name": "r²SCAN", "program": "The DFT code and BoltzTraP2 26.3.1", "known_error": "In our tests on 28 metals, its plasma frequencies missed the measured ones by 13% in the median and were mostly too high, most of all in the magnets Fe and FeSn, at 1.7 and 2.6 times the measured."}, "notes": ["BoltzTraP2 interpolated the bands from 342 irreducible k-points. The sums over the Fermi surface are at 300 K, without spin–orbit coupling. The plasma frequency is Drude's, unscreened. All electrons are taken to have one mean free path λ, which isn't calculated. Correlations that make electrons heavier are left out.", "These are the figures of the magnetic order that is given, and can change much with that order.", "The remaining notes are on the crystal's structure and ground state.", "r²SCAN puts the magnetic metals Cr, Fe and Co too low in energy beside many of their compounds, so one that has been made can seem unstable, most of all where that element is among its competing phases.", "r²SCAN can give a metal moments that are too large, or that the real one lacks, and can choose the wrong order."], "values": {"plasma_frequency_eV": 4.13, "rms_fermi_velocity_1e5_m_per_s": 4.01, "resistivity_times_mean_free_path_1e-16_ohm_m2": 12.3, "lowest_plasma_frequency_eV": 2.55, "highest_plasma_frequency_eV": 4.85, "resistivity_times_mean_free_path_along_best_axis_1e-16_ohm_m2": 8.85, "resistivity_times_mean_free_path_along_worst_axis_1e-16_ohm_m2": 31.3}, "structure": {"cell": {"a": 3.021, "b": 10.93, "c": 3.161}, "sites": [["Ti", "4i", 0, 0.1332, 0], ["Fe", "2c", 0.5, 0, 0.5], ["B", "4j", 0, 0.2929, 0.5]], "relaxed_in": "r²SCAN", "starting_structure": "a calculated one from the Open Quantum Materials Database"}, "ground_state": {"method": "r²SCAN", "program": "dft", "energy_above_hull_meV_per_atom": 34, "magnetic_order": "antiferromagnetic"}, "notes_on_the_results": {"notes": ["The plasma frequency is 4.85 eV along a, 4.59 along c and 2.55 along b, with a root mean square of 4.13. On their own k-mesh, these sums have 0.42 states per eV and atom at the Fermi level.", "The resistivity times λ is 8.85 × 10⁻¹⁶ Ω m² along a, 10.2 along c and 31.3 along b, with a harmonic mean of 12.3.", "The remaining notes are on the crystal's structure and ground state.", "Another structure of this formula, one from Alexandria in space group P4/mbm, lies 18 meV per atom below the crystal."]}, "run_times": {"this_property": ["r²SCAN single point with band energies, 3 runs (10 atoms, 864 k-points, spin-polarised): from 9 s (bands at 132 k-points) to 24 s (bands at 320 k-points) on 16 vCPUs, summing to 50 s.", "BoltzTraP2, band interpolation and Boltzmann transport, 2 runs (10 atoms, 14 bands): 9 s (132 irreducible k-points) and 10 s (342 irreducible k-points) on 4 vCPUs (AMD EPYC).", "Together these used 15 vCPU-minutes."]}}